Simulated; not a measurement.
{"formula": "GdMgB5O10", "space_group": "P2_1/c", "property": "band gap", "method": {"name": "HSE06, without phonons or spin–orbit coupling", "program": "dft", "known_error": "In our tests on 19 crystals other than halides to which it gave over 6 eV, HSE06 missed the measured gap, mostly an edge of absorption, by 0.65 eV on average, and was usually too narrow."}, "notes": ["HSE06 with spin–orbit coupling isn't set up here for magnets.", "Coordinates of k are in the reciprocal axes of the conventional cell.", "The remaining notes are on the crystal's structure and ground state.", "r²SCAN can choose the wrong magnetic order, or give one to a crystal that really has none."], "caution": "The crystal's structure or ground state is in some doubt; see the notes after the results.", "values": {"band_gap_eV": 7.79, "gap_type": "direct", "valence_top_at": "zone-boundary point k = (0.5, 0.5, 0)", "conduction_bottom_at": "zone-boundary point k = (0.5, 0.5, 0)", "least_direct_gap_eV": 7.79, "band_gap_with_spin_orbit_eV": null}, "structure": {"cell": {"a": 8.622, "b": 7.583, "c": 12.383, "beta": 130.95}, "sites": [["Gd", "4e", 0.0514, 0.1885, 0.2373], ["Mg", "4e", 0.4775, 0.5899, 0.8738], ["B", "4e", 0.0912, 0.672, 0.6074], ["B", "4e", 0.1542, 0.5973, 0.9996], ["B", "4e", 0.2745, 0.0312, 0.053], ["B", "4e", 0.3471, 0.5788, 0.2624], ["B", "4e", 0.4799, 0.1886, 0.9129], ["O", "4e", 0.026, 0.7258, 0.9837], ["O", "4e", 0.0881, 0.1045, 0.9149], ["O", "4e", 0.1169, 0.5443, 0.8808], ["O", "4e", 0.2034, 0.7146, 0.2357], ["O", "4e", 0.2346, 0.5269, 0.6473], ["O", "4e", 0.3163, 0.5352, 0.1322], ["O", "4e", 0.3166, 0.0859, 0.8076], ["O", "4e", 0.3238, 0.6283, 0.5085], ["O", "4e", 0.4264, 0.1497, 0.4277], ["O", "4e", 0.4471, 0.1517, 0.1297]], "relaxed_in": "r²SCAN", "starting_structure": "a calculated one from the Materials Project"}, "ground_state": {"method": "r²SCAN", "program": "dft", "energy_above_hull_meV_per_atom": 0, "band_gap_eV": 4.76, "magnetic_order": "antiferromagnetic", "kind_of_order_is_decided_in_this_method": false}, "notes_on_the_results": {"notes": ["The remaining notes are on the crystal's structure and ground state.", "The magnetic order is undecided, since the lowest states are too close to rank with confidence."]}, "run_times": {"this_property": ["HSE06 single point with band energies (68 atoms, 12 k-points, bands at 8 k-points, spin-polarised): 1.7 min on 32 vCPUs (AMD EPYC)."]}}